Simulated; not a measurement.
{"formula": "Ni2Rh4Sn2B", "space_group": "I4/mmm", "property": "Bader charges", "method": {"name": "r²SCAN, with Bader's analysis of the density", "program": "our DFT code", "known_error": "In our tests on over 100 crystals, our DFT code's and VASP's mean charges of an element differed by 0.01 e in the median, and by about 0.3 e at most, in perchlorates, where our DFT code's match a calculation with all the electrons."}, "notes": ["A Bader charge is not an oxidation state: in a salt it's usually smaller, and in an alloy it also counts how the atoms share the space.", "Our own script averages the atoms' charges, and gives any maximum of the density on a bond between two like atoms of a non-metal or metalloid to those atoms.", "Electrons between the atoms, as in an electride, count as an atom's unless the density has a maximum there.", "The values leave out spin–orbit coupling."], "caution": "The crystal's structure or ground state is in some doubt; see the notes after the results.", "values": {"mean_charges_e": {"Ni": 0.06, "Rh": -0.46, "Sn": 0.83, "B": 0.09}, "mean_basin_volumes_Å3": {"Ni": 11.4, "Rh": 15.8, "Sn": 15.2, "B": 6.0}}, "structure": {"cell": {"a": 5.669, "c": 7.611}, "sites": [["Ni", "4e", 0, 0, 0.2592], ["Rh", "8h", 0.2547, 0.2547, 0], ["Sn", "4d", 0, 0.5, 0.25], ["B", "2a", 0, 0, 0]], "relaxed_in": "r²SCAN", "starting_structure": "a calculated one from the Alexandria database"}, "ground_state": {"method": "r²SCAN", "program": "our DFT code", "energy_above_hull_meV_per_atom": 9, "magnetic_order": "ferromagnetic", "kind_of_order_is_decided_in_this_method": false}, "notes_on_the_results": {"notes": ["The remaining notes are on the crystal's structure and ground state.", "The magnetic order is undecided, since the lowest states are too close to rank with confidence. DFT often gives a metal weak moments that the real one lacks, so this one's may not be real."]}, "run_times": {"this_property": ["Our DFT code, r²SCAN single point with Bader charges (9 atoms, 9×9×9 k-mesh, spin-polarised): 75 s on 4 vCPUs (AMD EPYC)."]}}